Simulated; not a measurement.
{"formula": "Hf2FeRu", "space_group": "P4/mmm", "property": "magnetocrystalline anisotropy and orbital moments", "method": {"name": "r²SCAN with spin–orbit coupling, in the projected form, by second variation, summed by tetrahedra", "program": "dft", "known_error": "On 20 ferromagnetic metals in our tests, given their measured structures and orders, it had the measured easy direction for 16 and the anisotropy constant within a factor of two for 10, but another order can reverse its sign. r²SCAN has no unique form for spins that can tilt. On 60 random magnets with small cells, in the DFT code but with smearing, older PAW data and coarser k-meshes, the spin–orbit part in its multicollinear form, which we trust less, differed from the projected form's by a median of 21%, and had the other sign for 6. In the projected form, second variation came within 10% of self-consistent runs for 56 of the 58 of those that had both."}, "notes": ["With so heavy an element, second variation can be a third off a self-consistent result.", "The anisotropy is for 0 K, and includes the dipolar energy. We haven't tested the orbital moments against measurements.", "The remaining notes are on the crystal's structure and ground state.", "r²SCAN puts the magnetic metals Cr, Fe and Co too low in energy beside many of their compounds, so one that has been made can seem unstable, most of all where that element is among its competing phases.", "r²SCAN can give a metal moments that are too large, or that the real one lacks, and can choose the wrong order."], "values": {"anisotropy_constant_MJ_per_m3": -1.39, "anisotropy_energy_meV_per_magnetic_atom": -0.56, "easy_plane_at_right_angles_to": "c", "direction_is_clear_of_the_k_point_error": true, "orbital_moments_μB": {"spins along c": {"Hf": -0.01, "Fe": 0.017}, "spins along a": {"Hf": -0.014, "Fe": 0.013}}}, "structure": {"cell": {"a": 3.195, "c": 6.343}, "sites": [["Hf", "2g", 0, 0, 0.2433], ["Fe", "1c", 0.5, 0.5, 0], ["Ru", "1d", 0.5, 0.5, 0.5]], "relaxed_in": "r²SCAN", "starting_structure": "a calculated one from the Alexandria database"}, "ground_state": {"method": "r²SCAN", "program": "dft", "energy_above_hull_meV_per_atom": 34, "magnetic_order": "antiferromagnetic"}, "notes_on_the_results": {"notes": ["In the calculated order, spins are parallel out to 4.52 Å, and opposed in all of the Fe–Fe pairs at 6.34 Å and in none at 6.39 Å. The real crystal's pattern can be another.", "Spin–orbit coupling is added to the collinear state by second variation. In r²SCAN the spin moments within atomic spheres are Hf ±0.15, Fe ±1.11 μB.", "The spins lie in the plane at right angles to c. Along c they cost 0.56 meV per magnetic atom more, so K = −1.39 MJ/m³, to within about 0.17 from the k-points and how they are summed.", "In meV per magnetic atom, the energy along a less that along c is made of −0.46 from spin–orbit coupling in second variation with smearing, −0.10 from removing the smearing and +0.00 from the dipolar fields between the atoms (without a sample's shape). Half the change in each element's spin–orbit energy is Hf −0.41, Fe +0.00, Ru −0.01. That splits what two elements cause together equally between them, and would add up to the first part if second order were exact.", "Orbital moments are means over a site's atoms, projected on orthogonalised (Löwdin) atomic orbitals, in second variation, and positive where parallel to the atom's spin.", "The dipolar part is summed over the spin density of the run without spin–orbit coupling. It leaves out each atom's field on itself, taking an atom to be all the points that lie nearest to it.", "In its projected form, r²SCAN sees the spin density only along the direction that is being tested, so a tilt of the spins away from that direction has no exchange field.", "The finest k-mesh has 7,776 points. The directions' energies are summed on it by tetrahedra, which have no smearing but converge more slowly with the k-mesh. The density, the spin and orbital moments and the elements' shares have a Gaussian smearing of 0.1 eV. The PAW data and the cutoff, of 561 eV, are the defaults of the DFT code."]}, "run_times": {"this_property": ["r²SCAN single point (8 atoms, 288 k-points, spin-polarised): 34 s on 4 vCPUs (Intel Xeon).", "NumPy and SciPy, dipolar sum over the spin density: 5 s on 4 vCPUs (Intel Xeon).", "r²SCAN single point with force-theorem magnetic anisotropy, continued from the converged state, 2 runs (8 atoms, 288 k-points, spin-polarised): 4.2 min (2,304-point k-mesh for the non-self-consistent bands) and 11 min (7,776-point k-mesh for the non-self-consistent bands) on 4 vCPUs (Intel Xeon).", "Together these used 65 vCPU-minutes."]}}